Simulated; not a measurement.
{"formula": "Ca2CrRuO6", "space_group": "C2/m", "property": "relaxed structure and formation energy", "method": {"name": "r²SCAN+U (U = 1 eV on Cr)", "program": "dft", "known_error": "On oxides and halides with a U in our tests, it missed measured formation enthalpies by 0.03 eV per atom and volumes by 1% on average. Its competing phases and elements may have used any of our builds. Put on one zero, their energies agreed within 0.13 meV per atom in nine of ten, but about one magnetic run in fifty ended in another state."}, "notes": ["A learned potential took the relaxation's first steps, and DFT finished it. No distortion of lower symmetry was looked for, except any that an order of spins or orbitals brings, so the crystal may be unstable against one.", "The hull is built from a list of measured and predicted phases of these elements, in the same method. Most of those were relaxed by a learned potential and then loosely by DFT, which in a few left the potential's cell as it was.", "The energies of the metals with a U, and of O₂, F₂ and Cl₂, each have a shift that is fitted to measured formation enthalpies.", "A label such as O1 counts that element's sites, in the structure's order.", "The formation energy is relative to fcc Ca, Cr's fitted energy, hcp Ru and O₂'s fitted energy.", "The calculation leaves out spin–orbit coupling, which is strong on Ru, and can change or remove the moments, and with them the order and any gap.", "r²SCAN+U can choose the wrong magnetic order, or give one to a crystal that really has none."], "caution": "Some of these results are doubtful; see the notes after them.", "structure": {"cell": {"a": 9.318, "b": 5.39, "c": 5.431, "beta": 125.6}, "sites": [["Ca", "4i", 0.2502, 0, 0.7369], ["Cr", "2a", 0, 0, 0], ["Ru", "2d", 0, 0.5, 0.5], ["O", "4i", 0.2512, 0, 0.1624], ["O", "8j", 0.0488, 0.2502, 0.2996]], "relaxed_in": "r²SCAN+U (U = 1 eV on Cr)", "before_relaxation": {"source": "a calculated one from the Alexandria database", "space_group": "C2/m", "cell": {"a": 9.447, "b": 5.478, "c": 5.502, "beta": 125.48}, "sites": [["Ca", "4i", 0.2501, 0, 0.7337], ["Cr", "2a", 0, 0, 0], ["Ru", "2d", 0, 0.5, 0.5], ["O", "4i", 0.2523, 0, 0.1575], ["O", "8j", 0.0525, 0.2507, 0.3041]]}}, "values": {"formation_energy_eV_per_atom": -2.46, "energy_above_hull_meV_per_atom": 17, "band_gap_eV": 0.85, "gap_is_direct": true, "least_direct_gap_eV": 0.85, "density_g_per_cm3": 4.93, "volume_Å3_per_atom": 11.09, "magnetic_order": "ferrimagnetic", "kind_of_order_is_decided_in_this_method": true, "net_moment_μB_per_formula_unit": 0.0, "dimensions_of_bonding": 3, "is_polar": false, "nearest_neighbours_Å": {"Ru–O": 1.94, "Cr–O": 1.95, "Ca–O": 2.31}, "neighbours": {"Ca": "11 O (5 at 2.31 to 2.41 and 6 at 2.75 to 3.00 Å) [1 more O at 3.13 Å]", "Cr": "6 O (4 at 1.95 and 2 at 1.96 Å) [CrO₆ octahedron]", "Ru": "6 O (4 at 1.94 and 2 at 1.95 Å) [RuO₆ octahedron]", "O1": "1 Ru at 1.95 Å, 1 Cr at 1.96 Å (Ru–O–Cr 151°) and 3 Ca (1 at 2.31 and 2 at 2.75 Å)", "O2": "1 Ru at 1.94 Å, 1 Cr at 1.95 Å (Ru–O–Cr 158°) and 4 Ca (2 at 2.41 and 2 at 3.00 Å)"}, "shortest_distances_of_other_pairs_Å": {"Ca–Ru": 3.25, "Ca–Cr": 3.25, "Ca–Ca": 3.72, "Cr–Ru": 3.79}, "lowest_mixture_of_other_formulas": [{"formula": "Ca4Ru2O9", "space_group": "P2_1/c", "share_of_atoms": 0.375, "formation_energy_eV_per_atom": -2.449, "structure_is_by_analogy": true}, {"formula": "CaCr2O4", "space_group": "Pnma", "share_of_atoms": 0.35, "formation_energy_eV_per_atom": -2.708, "structure_is_from": "the Materials Project"}, {"formula": "Ca2Ru2O7", "space_group": "Ima2", "share_of_atoms": 0.275, "formation_energy_eV_per_atom": -2.077, "structure_is_by_analogy": true}], "energy_above_that_mixture_meV_per_atom": -22}, "notes_on_the_results": {"notes": ["Through its 11 O, Ca shares faces with 4 Ca, 3 Cr and 3 Ru, edges with 2 Ca, 1 Cr and 1 Ru, and corners with 10 Ca. Through its 6 O, Cr shares faces with 6 Ca, edges with 2 Ca, and corners with 6 Ru. Through its 6 O, Ru shares faces with 6 Ca, edges with 2 Ca, and corners with 6 Cr.", "The crystal lies 17 meV per atom above another structure of this formula, one built by analogy with a form of Ca₂FeRuO₆, in space group P2_1/c. That structure has a formation energy of −2.477 eV per atom and 11.0 Å³ per atom, and is listed with 20 atoms in its primitive cell. On its own mesh of k-points, that structure's gap is 0.9 eV in r²SCAN+U (a full calculation may find another magnetic order, and a gap that differs by about 1 eV).", "Occupations of the d shells' natural orbitals, out of 1 for each spin, with U = 1 eV on Cr: Cr, majority 0.96, 0.95, 0.94, 0.31 × 2 and minority 0.25 × 2, 0.13 × 2, 0.12.", "The band gap is direct, at the zone-boundary point k = (0.5, 0.5, −0.5). Both edges of the gap belong to the spin of the positive moments. The conduction bands are as low at Γ, to within 0.01 eV. Here k is in the reciprocal axes of the conventional cell.", "The crystal has moments on Ru, which has no U, and in our tests on such compounds the gap in r²SCAN+U was typically a third of HSE06's."]}, "run_times": {"relaxation_and_ground_state": ["The learned potential PET-OMat, first guess at the structure, which DFT may not use (10 atoms): 12 s on 4 vCPUs (AMD EPYC).", "r²SCAN+U single point, 9 runs (10 atoms): from 10 s (162 k-points, light settings) to 18 s (180 k-points, spin-polarised, light settings) on 4 vCPUs (AMD EPYC), summing to 2.1 min.", "r²SCAN+U single point, 10 runs (spin-polarised): from 7 s (20 atoms, 90 k-points, light settings) to 20 s (20 atoms, 96 k-points, light settings) on 16 vCPUs (AMD EPYC), summing to 2.1 min.", "r²SCAN+U search for the lowest filling of the orbitals (10 atoms, 3×3×3 k-mesh, spin-polarised, light settings): 15 s on 4 vCPUs (AMD EPYC).", "r²SCAN+U relaxation, 5 runs: from 9 s (10 atoms, 162 k-points, 7 steps) to 17 s (20 atoms, 48 k-points, spin-polarised, 6 steps) on 16 vCPUs (AMD EPYC), summing to 61 s.", "r²SCAN+U single point with band energies, 2 runs (10 atoms, 7×7×7 k-mesh, spin-polarised): 15 s (bands at 12 k-points) and 21 s (bands at 284 k-points) on 16 vCPUs (AMD EPYC).", "Together these used 71 vCPU-minutes."]}}